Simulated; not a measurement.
{"subject": "A step of wet etching: the Si–Si bond of Si(SiH₃)₃–SiH₃, attacked in water by peracetic acid with HF, as an oxidant, with 3 further water molecules", "context": "The cluster is a free molecule that stands for one site of silicon, with no lattice to hold it. The etchant is met in mixtures of HF, H₂O₂ and acetic acid. Clusters and etchants are crossed systematically, so this needn't be a workable etch, and one step's rate isn't a film's etch rate.", "cluster_smiles": "[SiH3][Si:1]([SiH3])([SiH3])[SiH3:2]", "etchant_smiles": "[OH:3][O:4]C(C)=O.F", "numbered_atoms": "1 is the centre, 2 leaves it, and 3 or an atom like it attacks, and parts from 4. Protons on N, O, S and halogens are free to move, so the names are of the starting forms.", "total_charge": 0, "method": {"search": "A learned potential (OrbMol-v2), with a correction for the solvent that we fitted to DFT, searched at random for the complexes, intermediates and saddles, with protons passing directly or by way of the other molecules. It kept only paths on which the named etchant breaks the named bond, though a water may bind the centre too, and which leave the cluster's other bonds whole. So an attack by another of the molecules, on another bond or on a capping group may be faster. Most of that search ran on a quicker network that we taught to copy the potential, which then refined the lowest. All structures are closed shells, so no path by way of radicals, or of the solid's own electrons and holes, was searched.", "structures_and_vibrations": "B3LYP-D4 in PySCF, in a C-PCM continuum of water with SMD's radii (but at least 2 Å for metals), then converged the lowest candidates, followed each saddle downhill to both its ends by relaxations in short steps, and gave the vibrations, by differences of its forces. Its basis is def2-SVP on H to F, and def2-TZVP on heavier atoms without the main groups' f functions, with diffuse functions on N, chalcogens and halogens. Every structure, vibration and energy here is from DFT or beyond. ", "energies": "Final energies are single points by PySCF, in the def2-TZVPD basis with density fitting, in SMD's continuum of water at 25 °C, with SMD18's radii for Br and I and at least 2 Å for each metal. Elements past Kr have def2's scalar-relativistic core potentials, and there is no other relativity, no spin–orbit coupling and no counterpoise correction. The second continuum is C-PCM, with 1.2 times the van der Waals radii (1.32 Å for H, and at least 2.4 Å for metals) and no surface tensions. The values in a vacuum are on the same structures. There most ions with two or more negative charges don't bind their last electrons, which only the basis holds in. CCSD(T) is a composite estimate of its basis limit in a vacuum, with ωB97M-V's solvation energy added: Hartree–Fock in quadruple zeta, MP2's correlation extrapolated from triple and quadruple zeta (both by PySCF), and Psi4's DLPNO-CCSD(T) less its local MP2 in triple zeta, with its normal cut-offs, but for a tight one on pairs and looser ones on triples. The bases are jun-cc-pV(n+d)Z for H, B to F and Al to Cl, cc-pwCVnZ for the d block, and aug-cc-pwCVnZ less its highest diffuse shell for the heavier p block, with core potentials from Cu on. The d block's outer cores and the heavier p block's d shells are correlated, and other cores are frozen. On 14 small reactions of ours, the local approximation was 0.014 eV (0.6% of their mean size) from canonical CCSD(T) on average, and at most 0.04 eV (3%), and bound every complex a little too weakly.", "charges_and_bond_orders": "Charges, Wiberg's bond orders (both in intrinsic atomic orbitals) and frontier levels are ωB97M-V's in SMD. Atoms are numbered by their lines in that point's own structure, and angles are in degrees.", "free_energies": "A free energy adds to each method's energy the zero-point and thermal terms of a rigid rotor and harmonic oscillator, with Grimme's free-rotor entropy for soft modes, at 1 mol/L. Each state is the lowest arrangement that was found for it, with no symmetry number or entropy of conformers, so values are for one bond. Changes of conformer and of hydrogen bonds, the moves of protons away from an intermediate's centre or within the reactants' and products' complexes, and a metal's uptake of water are all taken to be fast.", "barriers_and_rates": "The barrier is the largest rise in free energy along the path, from the separate reactants, their complex, or any intermediate that is reached before that rise's top. B3LYP-D4, with estimated thermal terms, judges which minima off the path are so reached. But where such a minimum seemed deep enough to raise the barrier, and its way in lay within about 30 kJ/mol of that top, ωB97M-V at 25 °C settles it for all methods. Every method's barrier is along the path that is lowest by ωB97M-V, which needn't be its own lowest. Rates are Eyring's, with no tunnelling or recrossing. The continuum is that of pure water at 25 °C at every temperature, which is a rough stand-in for a hot or concentrated bath, and its own entropy is counted in the energy. Bringing molecules together costs a gas's entropy here, so a barrier from the separate reactants probably grows too fast with temperature, by roughly 15 kJ/mol in 100 K, and these rates give no reliable activation energy."}, "known_errors": "These calculations missed their check against measurements, in every method. On 31 measured rates of molecules in water, ωB97M-V's barriers are 13 kJ/mol (17%) off on average, which is over a hundredfold in rate. It orders 49 of 53 clearly different pairs of molecules' rates rightly, but its differences are about as far off as the measured ones are large. Against 19 etch rates of Si, Ge and their compounds, each taken as one site's barrier, it's 27 kJ/mol (30%) off, and orders only 16 of 21 clear pairs rightly, so it doesn't predict selectivities. Its 22 activation energies are 30 kJ/mol (51%) too low on average. No molecule tested an oxidation, fluoride's attack on Si, or any bond of Si or Ge but Si–O, and nothing tested HfO₂, ZrO₂, a low-k film or any III–V compound but AlN. For Si–Si and Si–H bonds, ωB97M-V's barriers are 4 kJ/mol (5%) off on average against five etch rates of silicon, in baths with no oxidant. In our oxidations by peroxides, ωB97M-V is on average 14 kJ/mol (about 12% of the barrier) above CCSD(T) at 100 highest saddles whose O–O is over 1.7 Å, by up to 49, but on average level with it at 292 shorter ones. So a barrier with a long O–O is probably too high, and its choice between two mechanisms with unlike O–O lengths is unreliable. The products' complex is the lowest oxidised form that was found, which may lie further steps beyond the last saddle. In our own tests, three new searches in place of the one, with an earlier and less thorough way of following them up, moved 102 barriers by 4 kJ/mol (6%) on average, 13 of them by over 10, and by at most 26. Converging and vibrating the structures again in a triple-zeta basis on every atom moved 21 smaller cases' barriers by 1.2 kJ/mol (1.4%) on average, and by at most 4. The forces leave out the grid's response. Adding it, on a finer grid, moved 34 structures' free energies by 0.3 kJ/mol on average (0.4% of a typical barrier), and by at most 3.", "separate_reactants": {"about": "The zero of every level is the cluster alone at 1 mol/L, and the etchant together with its waters at 1 mol/L, each in the continuum. That leaves out the coming together of C₂H₄O₃ and HF from a dilute bath, whose free energy is +7 kJ/mol by ωB97M-V at 1 mol/L, from three waters round each.", "cluster": {"centre": "Si2", "centre's_charge": -0.2, "centre's_neighbours": [{"atoms": "Si2–Si5", "group": "SiH₃, which leaves", "length_ang": 2.345, "bond_order": 0.99, "charge": 0.43}, {"atoms": "Si2–Si1", "group": "SiH₃", "length_ang": 2.344, "bond_order": 0.99, "charge": 0.43, "angle_from_the_leaving_atom": 109}, {"atoms": "Si2–Si3", "group": "SiH₃", "length_ang": 2.345, "bond_order": 0.99, "charge": 0.43, "angle_from_the_leaving_atom": 109}, {"atoms": "Si2–Si4", "group": "SiH₃", "length_ang": 2.344, "bond_order": 0.99, "charge": 0.43, "angle_from_the_leaving_atom": 109}], "highest_filled_eV": -9.749, "lowest_empty_eV": 0.969}, "etchant_with_its_waters": {"molecules": "C₂H₄O₃ + HF + 3 H₂O", "highest_filled_eV": -11.069}}, "mechanism": "oxidation in several steps", "lowest_path_found": [{"point": "the reactants' complex", "molecules": "Si₅H₁₂ + C₂H₄O₃ + HF + 3 H₂O", "free_energy_at_25_C_kJ_per_mol": {"ωB97M-V": 23.3, "PBE0-D3(BJ)": 22.9, "r²SCAN-D4": 27.2, "LC-ωPBE-D3(BJ)": 20.0, "ωB97M-V in C-PCM": 32.5}, "energy_without_thermal_terms_by_ωB97M-V_kJ_per_mol": -30.9, "centre": "Si2", "centre's_charge": -0.2, "centre's_neighbours": [{"atoms": "Si2–Si5", "group": "SiH₃, which leaves", "length_ang": 2.345, "bond_order": 0.99, "charge": 0.42}, {"atoms": "Si2–Si1", "group": "SiH₃", "length_ang": 2.346, "bond_order": 0.99, "charge": 0.43, "angle_from_the_leaving_atom": 118}, {"atoms": "Si2–Si3", "group": "SiH₃", "length_ang": 2.346, "bond_order": 0.99, "charge": 0.42, "angle_from_the_leaving_atom": 107}, {"atoms": "Si2–Si4", "group": "SiH₃", "length_ang": 2.346, "bond_order": 0.99, "charge": 0.42, "angle_from_the_leaving_atom": 108}]}, {"point": "saddle 1", "what": "Between the two ends of its descents, Si5–O6 forms and H35 moves from O6 to O13.", "unstable_mode_per_cm": "93i", "that_mode_mostly_changes": ["O6–H35"], "free_energy_at_25_C_kJ_per_mol": {"ωB97M-V": 110.6, "PBE0-D3(BJ)": 104.7, "r²SCAN-D4": 97.3, "LC-ωPBE-D3(BJ)": 115.0, "ωB97M-V in C-PCM": 127.7}, "energy_without_thermal_terms_by_ωB97M-V_kJ_per_mol": 57.3, "centre": "Si2", "centre's_charge": -0.27, "centre's_neighbours": [{"atoms": "Si2–Si5", "group": "SiH₃(O), which leaves", "length_ang": 2.476, "bond_order": 0.76, "charge": 0.67}, {"atoms": "Si2–Si1", "group": "SiH₃", "length_ang": 2.344, "bond_order": 0.99, "charge": 0.38, "angle_from_the_leaving_atom": 114}, {"atoms": "Si2–Si3", "group": "SiH₃", "length_ang": 2.344, "bond_order": 0.99, "charge": 0.38, "angle_from_the_leaving_atom": 113}, {"atoms": "Si2–Si4", "group": "SiH₃", "length_ang": 2.344, "bond_order": 0.99, "charge": 0.38, "angle_from_the_leaving_atom": 115}], "other_changing_bonds": [{"atoms": "Si5–O6", "length_ang": 1.917, "bond_order": 0.36}, {"atoms": "O6–H35", "length_ang": 2.357, "bond_order": 0}]}, {"point": "intermediate 1", "what": "an intermediate with the bond whole", "molecules": "Si₅C₂H₁₅O₃⁻ + HF + H₃O⁺ + 2 H₂O", "free_energy_at_25_C_kJ_per_mol": {"ωB97M-V": 96.8, "PBE0-D3(BJ)": 94.2, "r²SCAN-D4": 90.0, "LC-ωPBE-D3(BJ)": 100.7, "ωB97M-V in C-PCM": 106.1}, "energy_without_thermal_terms_by_ωB97M-V_kJ_per_mol": 40.4, "centre": "Si2", "centre's_charge": -0.2, "centre's_neighbours": [{"atoms": "Si2–Si5", "group": "SiH₃(O), which leaves", "length_ang": 2.361, "bond_order": 0.93, "charge": 0.53}, {"atoms": "Si2–Si1", "group": "SiH₃", "length_ang": 2.343, "bond_order": 0.99, "charge": 0.41, "angle_from_the_leaving_atom": 118}, {"atoms": "Si2–Si3", "group": "SiH₃", "length_ang": 2.343, "bond_order": 0.99, "charge": 0.41, "angle_from_the_leaving_atom": 107}, {"atoms": "Si2–Si4", "group": "SiH₃", "length_ang": 2.344, "bond_order": 0.99, "charge": 0.41, "angle_from_the_leaving_atom": 108}]}, {"point": "saddle 2", "what": "Between the two ends of its descents, Si2–O6 forms, Si2–Si5 breaks, O6–O7 breaks and H31 moves from F11 to O10.", "unstable_mode_per_cm": "401i", "that_mode_mostly_changes": ["O6–O7", "Si2–O6", "Si5–O6"], "free_energy_at_25_C_kJ_per_mol": {"ωB97M-V": 111.5, "PBE0-D3(BJ)": 101.8, "r²SCAN-D4": 82.2, "LC-ωPBE-D3(BJ)": 127.0, "ωB97M-V in C-PCM": 120.5}, "energy_without_thermal_terms_by_ωB97M-V_kJ_per_mol": 53.6, "centre": "Si2", "centre's_charge": -0.2, "centre's_neighbours": [{"atoms": "Si2–Si5", "group": "SiH₃(O), which leaves", "length_ang": 2.429, "bond_order": 0.77, "charge": 0.64}, {"atoms": "Si2–Si1", "group": "SiH₃", "length_ang": 2.339, "bond_order": 0.98, "charge": 0.41, "angle_from_the_leaving_atom": 123}, {"atoms": "Si2–Si3", "group": "SiH₃", "length_ang": 2.343, "bond_order": 0.99, "charge": 0.41, "angle_from_the_leaving_atom": 105}, {"atoms": "Si2–Si4", "group": "SiH₃", "length_ang": 2.345, "bond_order": 0.98, "charge": 0.41, "angle_from_the_leaving_atom": 105}, {"atoms": "Si2–O6", "group": "O(O)(Si)", "length_ang": 2.623, "bond_order": 0.12, "charge": -0.53, "hydrogen_bonds_accepted": 1, "angle_from_the_leaving_atom": 43}], "other_changing_bonds": [{"atoms": "Si5–O6", "length_ang": 1.864, "bond_order": 0.4}, {"atoms": "O6–O7", "length_ang": 1.574, "bond_order": 0.8}, {"atoms": "O10–H31", "length_ang": 1.401, "bond_order": 0.26}, {"atoms": "F11–H31", "length_ang": 1.023, "bond_order": 0.54}]}, {"point": "the products' complex", "molecules": "Si₅H₁₂O + C₂H₄O₂ + HF + 3 H₂O", "free_energy_at_25_C_kJ_per_mol": {"ωB97M-V": -447.5, "PBE0-D3(BJ)": -424.8, "r²SCAN-D4": -427.3, "LC-ωPBE-D3(BJ)": -442.6, "ωB97M-V in C-PCM": -442.2}, "energy_without_thermal_terms_by_ωB97M-V_kJ_per_mol": -507.6, "centre": "Si2", "centre's_charge": 0.46, "centre's_neighbours": [{"atoms": "Si2–Si5", "group": "SiH₃(O), which leaves", "length_ang": 3.086, "bond_order": 0, "charge": 0.99}, {"atoms": "Si2–Si1", "group": "SiH₃", "length_ang": 2.356, "bond_order": 0.96, "charge": 0.37}, {"atoms": "Si2–Si3", "group": "SiH₃", "length_ang": 2.354, "bond_order": 0.96, "charge": 0.38}, {"atoms": "Si2–Si4", "group": "SiH₃", "length_ang": 2.35, "bond_order": 0.97, "charge": 0.39}, {"atoms": "Si2–O6", "group": "O(Si)", "length_ang": 1.686, "bond_order": 0.69, "charge": -0.98, "hydrogen_bonds_accepted": 1}], "imaginary_modes_counted_as_real_per_cm": ["16i"]}], "barrier": {"at_25_C_kJ_per_mol": {"ωB97M-V": 111.5, "PBE0-D3(BJ)": 104.7, "r²SCAN-D4": 97.3, "LC-ωPBE-D3(BJ)": 127.0, "ωB97M-V in C-PCM": 127.7}, "range_over_the_methods_kJ_per_mol": 30.4, "that_range_as_percent_of_ωB97M-V's_barrier": 27, "by_ωB97M-V_it_runs": "from the separate reactants to saddle 2", "its_parts_by_ωB97M-V_kJ_per_mol": {"energy_in_a_vacuum": 61.9, "the_continuum": -8.3, "zero_point_energy": 1.4, "thermal_enthalpy": -0.7, "minus_T_times_entropy": 57.1}, "the_same_rise_by_the_structures'_B3LYP-D4_kJ_per_mol": 111.9}, "rates": [{"celsius": 25, "barrier_by_ωB97M-V_kJ_per_mol": 111.5, "log10_of_the_rate_per_second_with_1_mol_per_L_of_etchant_with_its_parts_together": {"ωB97M-V": -6.7, "PBE0-D3(BJ)": -5.5, "r²SCAN-D4": -4.2, "LC-ωPBE-D3(BJ)": -9.5, "ωB97M-V in C-PCM": -9.6}}, {"celsius": 80, "barrier_by_ωB97M-V_kJ_per_mol": 122.1, "log10_of_the_rate_per_second_with_1_mol_per_L_of_etchant_with_its_parts_together": {"ωB97M-V": -5.2, "PBE0-D3(BJ)": -4.2, "r²SCAN-D4": -3.1, "LC-ωPBE-D3(BJ)": -7.5, "ωB97M-V in C-PCM": -7.6}}], "another_path": {"mechanism": "oxidation in one step", "points": ["the reactants' complex", {"point": "saddle 3", "what": "Between the two ends of its descents, Si2–O6 forms, Si5–O6 forms, Si2–Si5 breaks, O6–O7 breaks, H31 moves from O6 to F11 and H32 moves from O12 to O10.", "unstable_mode_per_cm": "485i", "that_mode_mostly_changes": ["O6–O7", "Si2–O6", "Si5–O6"], "free_energy_at_25_C_kJ_per_mol": {"ωB97M-V": 116.8, "PBE0-D3(BJ)": 107.3, "r²SCAN-D4": 85.5, "LC-ωPBE-D3(BJ)": 133.3, "ωB97M-V in C-PCM": 125.6}, "energy_without_thermal_terms_by_ωB97M-V_kJ_per_mol": 70.4, "centre": "Si2", "centre's_charge": -0.18, "centre's_neighbours": [{"atoms": "Si2–Si5", "group": "SiH₃(O), which leaves", "length_ang": 2.438, "bond_order": 0.76, "charge": 0.61}, {"atoms": "Si2–Si1", "group": "SiH₃", "length_ang": 2.341, "bond_order": 0.98, "charge": 0.41, "angle_from_the_leaving_atom": 126}, {"atoms": "Si2–Si3", "group": "SiH₃", "length_ang": 2.347, "bond_order": 0.98, "charge": 0.41, "angle_from_the_leaving_atom": 100}, {"atoms": "Si2–Si4", "group": "SiH₃", "length_ang": 2.344, "bond_order": 0.98, "charge": 0.41, "angle_from_the_leaving_atom": 108}, {"atoms": "Si2–O6", "group": "O(O)(Si)", "length_ang": 2.592, "bond_order": 0.14, "charge": -0.51, "hydrogen_bonds_accepted": 1, "angle_from_the_leaving_atom": 44}], "other_changing_bonds": [{"atoms": "Si5–O6", "length_ang": 1.893, "bond_order": 0.38}, {"atoms": "O6–O7", "length_ang": 1.605, "bond_order": 0.77}, {"atoms": "O6–H31", "length_ang": 1.5, "bond_order": 0.2}, {"atoms": "O10–H32", "length_ang": 1.52, "bond_order": 0.18}, {"atoms": "F11–H31", "length_ang": 0.989, "bond_order": 0.6}, {"atoms": "O12–H32", "length_ang": 1.027, "bond_order": 0.64}], "other_imaginary_modes_counted_as_real_per_cm": ["107i"]}, "the products' complex"], "barrier_at_25_C_kJ_per_mol": {"ωB97M-V": 116.8, "PBE0-D3(BJ)": 107.3, "r²SCAN-D4": 85.5, "LC-ωPBE-D3(BJ)": 133.3, "ωB97M-V in C-PCM": 125.6}}, "net_reaction": {"about": "That bond's reaction with the neutral reagent, between separate molecules in the continuum with no explicit water, each at 1 mol/L but for water, which is pure. The path's own products may differ from these, as by taking up water. Against eight measured equilibria, ωB97M-V's net reactions are 28 kJ/mol (109%) too favourable for the four in which HF replaces a borate's OH, and 6 (47%) off on average for the rest.", "smiles": "CC(=O)OO + [SiH3][Si]([SiH3])([SiH3])[SiH3] >> CC(=O)O + [SiH3]O[Si]([SiH3])([SiH3])[SiH3]", "free_energy_at_25_C_kJ_per_mol": {"ωB97M-V": -468.3, "PBE0-D3(BJ)": -439.6, "r²SCAN-D4": -445.5, "LC-ωPBE-D3(BJ)": -458.2, "CCSD(T)": -472.4, "ωB97M-V in C-PCM": -468.4}, "energy_without_thermal_terms_by_ωB97M-V_kJ_per_mol": -472.7}, "starts_in_the_search": 6474, "doubts": ["Some of these results are doubtful; see the notes after them."], "series": ["Si–SiH₃, with H or SiH₃ on the centre, in which what changes is the number of SiH₃ groups on the centre", "Si–SiH₃, with OH or SiH₃ on the centre, in which what changes is the number of SiH₃ groups on the centre", "Si–SiH₃, with F or SiH₃ on the centre, in which what changes is the number of SiH₃ groups on the centre", "Si–SiH₃, with SiH₃ or OSiH₃ on the centre, in which what changes is the number of OSiH₃ groups on the centre", "Si(SiH₃)₃–SiH₃ with each etchant"], "structures_ang": {"the separate cluster": ["Si -1.645 -0.179 1.660", "Si 0.002 0.001 0.002", "Si -0.176 2.089 -1.051", "Si 2.125 -0.210 0.975", "Si -0.302 -1.699 -1.583", "H -1.563 -1.501 2.335", "H -2.999 -0.040 1.061", "H -1.471 0.885 2.684", "H 0.858 2.225 -2.111", "H 0.011 3.185 -0.065", "H -1.516 2.241 -1.677", "H 2.344 0.861 1.983", "H 2.256 -1.527 1.652", "H 3.184 -0.105 -0.063", "H -1.643 -1.584 -2.216", "H 0.732 -1.605 -2.648", "H -0.197 -3.035 -0.939"], "the reactants' complex": ["Si 1.872 -1.232 -1.567", "Si 0.884 -1.984 0.423", "Si -0.148 -4.040 -0.037", "Si 2.593 -2.369 1.983", "Si -0.734 -0.610 1.421", "O -0.660 3.888 -0.252", "O 0.562 3.561 0.412", "C 1.074 2.370 0.029", "C 2.400 2.133 0.682", "O 0.517 1.618 -0.743", "F -3.825 1.864 -0.565", "O -2.484 3.072 1.435", "O -1.951 1.433 -1.966", "O -2.110 -1.188 -2.606", "H 0.869 -0.776 -2.560", "H 2.875 -0.165 -1.337", "H 2.588 -2.400 -2.155", "H -0.666 -4.661 1.212", "H -1.294 -3.847 -0.967", "H 0.809 -4.986 -0.670", "H 2.044 -2.973 3.227", "H 3.614 -3.296 1.425", "H 3.268 -1.094 2.341", "H -1.359 -1.390 2.524", "H -1.800 -0.234 0.463", "H -0.143 0.616 2.012", "H -3.100 2.630 0.807", "H 2.641 2.909 1.418", "H 3.169 2.115 -0.105", "H 2.383 1.144 1.161", "H -2.988 1.668 -1.184", "H -2.996 3.791 1.838", "H -1.357 3.610 0.431", "H -1.106 1.600 -1.486", "H -1.954 0.466 -2.197", "H -2.185 -1.737 -1.809", "H -1.300 -1.504 -3.039"], "saddle 1": ["Si 3.716 0.997 2.606", "Si 2.951 -0.703 1.185", "Si 2.487 -2.493 2.625", "Si 4.860 -1.383 0.007", "Si 1.012 -0.067 -0.218", "O -0.531 0.204 -1.322", "O -0.982 1.572 -1.219", "C -2.048 1.832 -1.961", "C -2.463 3.268 -1.867", "O -2.622 0.995 -2.653", "F -2.865 -2.414 -0.567", "O -2.438 -1.598 -2.739", "O -2.492 -0.554 0.954", "O -4.241 1.232 0.473", "H 4.172 2.189 1.834", "H 2.633 1.468 3.518", "H 4.858 0.591 3.476", "H 1.362 -2.166 3.548", "H 2.072 -3.707 1.864", "H 3.637 -2.901 3.483", "H 5.370 -0.295 -0.877", "H 4.566 -2.548 -0.879", "H 5.998 -1.791 0.881", "H 1.720 1.068 -0.872", "H 0.194 0.262 0.995", "H 0.921 -1.418 -0.849", "H -4.549 1.171 -0.446", "H -2.330 3.730 -2.858", "H -1.875 3.817 -1.122", "H -3.533 3.309 -1.615", "H -2.660 -1.365 0.306", "H -3.174 -1.827 -3.334", "H -2.409 -0.586 -2.678", "H -3.183 0.188 0.743", "H -1.603 -0.198 0.738", "H -2.656 -2.007 -1.710", "H -3.873 2.128 0.551"], "intermediate 1": ["Si 1.013 2.636 1.417", "Si 1.320 1.877 -0.778", "Si 3.395 0.795 -0.890", "Si 1.456 3.751 -2.181", "Si -0.290 0.403 -1.679", "O -0.669 0.124 0.409", "O -1.689 -0.884 0.624", "C -2.818 -0.446 1.146", "C -3.044 1.010 1.343", "O -3.645 -1.321 1.455", "F -2.806 -3.606 1.542", "O -0.027 -3.863 -1.454", "O 0.963 -1.529 1.666", "O -0.176 -3.689 1.102", "H 1.981 3.729 1.715", "H 1.236 1.562 2.419", "H -0.353 3.190 1.612", "H 3.662 0.306 -2.271", "H 3.419 -0.383 0.021", "H 4.516 1.694 -0.499", "H 2.467 4.725 -1.685", "H 0.147 4.457 -2.258", "H 1.841 3.356 -3.562", "H -0.017 -1.061 -1.675", "H 0.078 0.669 -3.144", "H -1.727 0.781 -1.742", "H -1.144 -3.622 1.315", "H -2.874 1.548 0.400", "H -4.063 1.174 1.713", "H -2.309 1.393 2.068", "H -3.168 -2.661 1.475", "H 0.015 -2.946 -1.780", "H 0.794 -4.279 -1.764", "H 0.454 -0.815 1.174", "H 1.863 -1.508 1.305", "H 0.302 -2.779 1.358", "H -0.104 -3.788 0.083"], "saddle 2": ["Si 1.043 2.554 1.570", "Si 1.289 1.847 -0.647", "Si 3.407 0.872 -0.869", "Si 1.262 3.756 -2.009", "Si -0.234 0.295 -1.729", "O -0.566 0.149 0.099", "O -1.641 -0.921 0.518", "C -2.719 -0.413 1.057", "C -2.957 1.058 1.064", "O -3.522 -1.225 1.557", "F -2.736 -3.495 1.869", "O -0.292 -3.859 -1.391", "O 1.033 -1.532 1.572", "O -0.198 -3.702 1.160", "H 2.043 3.601 1.923", "H 1.215 1.428 2.525", "H -0.307 3.140 1.787", "H 3.616 0.373 -2.256", "H 3.541 -0.290 0.056", "H 4.507 1.826 -0.557", "H 2.185 4.802 -1.488", "H -0.103 4.349 -2.068", "H 1.678 3.433 -3.400", "H 0.060 -1.168 -1.864", "H 0.374 0.698 -3.085", "H -1.652 0.633 -2.048", "H -1.140 -3.603 1.468", "H -2.853 1.461 0.047", "H -3.955 1.265 1.468", "H -2.189 1.543 1.684", "H -3.076 -2.544 1.709", "H -0.170 -2.946 -1.712", "H 0.443 -4.364 -1.775", "H 0.576 -0.848 1.022", "H 1.949 -1.558 1.253", "H 0.315 -2.812 1.354", "H -0.227 -3.803 0.136"], "the products' complex": ["Si 0.852 2.842 -2.296", "Si 1.492 0.993 -0.983", "Si 3.485 0.097 -1.857", "Si 1.865 1.679 1.233", "Si -0.754 -0.740 -2.198", "O 0.318 -0.216 -1.035", "O -1.616 0.512 2.278", "C -2.139 0.664 1.174", "C -2.324 2.005 0.529", "O -2.608 -0.340 0.460", "F -0.539 -4.123 0.375", "O 0.106 -1.439 3.137", "O -2.565 -2.717 1.547", "O 0.941 -2.294 0.759", "H 2.018 3.759 -2.388", "H -0.295 3.578 -1.706", "H 0.479 2.399 -3.666", "H 3.286 -0.351 -3.261", "H 3.931 -1.070 -1.050", "H 4.550 1.133 -1.831", "H 0.723 2.452 1.781", "H 3.065 2.559 1.203", "H 2.144 0.521 2.118", "H -1.377 -1.985 -1.710", "H -0.002 -1.004 -3.450", "H -1.764 0.310 -2.455", "H 0.132 -3.327 0.517", "H -2.022 1.965 -0.527", "H -3.396 2.263 0.556", "H -1.750 2.771 1.062", "H -2.530 -1.237 0.928", "H -0.567 -0.771 2.867", "H 0.681 -1.956 1.666", "H -1.907 -3.303 1.111", "H -3.426 -3.134 1.389", "H 0.799 -0.928 3.582", "H 0.717 -1.567 0.138"], "saddle 3": ["Si 0.373 2.377 -1.597", "Si 1.456 0.392 -2.207", "Si 3.175 0.149 -0.628", "Si 2.449 0.663 -4.313", "Si 0.486 -1.843 -2.122", "O -0.822 -0.624 -1.502", "O -2.111 -1.226 -0.758", "C -1.988 -1.134 0.544", "C -3.169 -1.693 1.290", "O -1.008 -0.640 1.106", "F -2.189 0.234 -3.396", "O -0.663 -0.449 3.619", "O -2.454 1.112 4.624", "O 1.690 0.612 3.730", "H -0.796 2.671 -2.466", "H 1.302 3.539 -1.692", "H -0.101 2.296 -0.190", "H 3.937 -1.112 -0.837", "H 2.603 0.112 0.747", "H 4.140 1.282 -0.681", "H 1.413 0.839 -5.367", "H 3.272 -0.522 -4.673", "H 3.332 1.862 -4.342", "H 0.495 -2.587 -0.831", "H 1.801 -2.382 -2.700", "H -0.433 -2.436 -3.136", "H 1.664 1.571 3.882", "H -3.949 -2.065 0.614", "H -2.810 -2.509 1.936", "H -3.574 -0.900 1.936", "H -1.626 -0.088 -2.649", "H -0.860 -0.557 2.616", "H -1.371 0.174 4.012", "H -3.241 0.619 4.910", "H -2.785 1.751 3.971", "H 2.109 0.511 2.859", "H 0.253 -0.002 3.691"]}, "notes_on_the_results": {"doubts": ["For saddle 3: a further imaginary mode of 107i cm⁻¹ remained, though it was pushed along that mode and relaxed again."]}, "run_times": ["search by a learned potential (OrbMol-v2) plus a model of solvation (37 atoms): 1,086 s on 32 vCPUs (AMD EPYC).", "convergence of saddles, with the descents to their ends, by B3LYP-D4 in C-PCM water, in PySCF, 4 runs (37 atoms): 1,294 to 2,490 s each on 16 vCPUs (AMD EPYC, Intel Xeon).", "relaxation of the lowest candidates by B3LYP-D4 in C-PCM water, in PySCF, 3 runs (37 atoms): 919 to 2,201 s each on 16 vCPUs (AMD EPYC, Intel Xeon).", "vibrations by B3LYP-D4 in C-PCM water, in PySCF, 6 runs (37 atoms): 1,731 to 2,825 s each on 32 vCPUs (AMD EPYC, Intel Xeon).", "def2-TZVPD single points in PySCF, in four functionals in SMD water, and in ωB97M-V also in C-PCM and a vacuum, 6 runs (37 atoms): 1,547 to 1,941 s each on 8 vCPUs (AMD EPYC, Intel Xeon).", "search by a learned potential (OrbMol-v2) plus a model of solvation, 3 runs (17 to 20 atoms): 20 to 1,059 s each on 16 vCPUs (AMD EPYC).", "relaxation of the lowest candidates by B3LYP-D4 in C-PCM water, in PySCF, 2 runs (17 to 18 atoms): 21 to 213 s each on 8 vCPUs (AMD EPYC).", "vibrations by B3LYP-D4 in C-PCM water, in PySCF, 3 runs (17 to 20 atoms): 272 to 291 s each on 16 vCPUs (AMD EPYC).", "relaxation of the lowest candidates by B3LYP-D4 in C-PCM water, in PySCF, 3 runs (8 to 20 atoms): 30 to 468 s each on 4 vCPUs (AMD EPYC).", "search by a learned potential (OrbMol-v2) plus a model of solvation, 2 runs (8 to 9 atoms): 22 to 279 s each on 4 vCPUs (AMD EPYC).", "vibrations by B3LYP-D4 in C-PCM water, in PySCF, 2 runs (8 to 9 atoms): 50 to 58 s each on 4 vCPUs (AMD EPYC).", "def2-TZVPD single points in PySCF, in four functionals in SMD water, and in ωB97M-V also in C-PCM and a vacuum, 5 runs (8 to 20 atoms): 44 to 372 s each on 4 vCPUs (AMD EPYC)."]}